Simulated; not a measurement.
{"formula": "NaAcW2O8", "space_group": "I-4", "property": "orbital make-up of the electronic states", "method": {"name": "r²SCAN, with Löwdin's projections of the states", "program": "our DFT code", "known_error": "In our tests on 61 crystals, our DFT code and VASP agreed within 0.05 eV on a centre and 1 point on a share nine times in ten, but another choice of orbitals often changes a share by 10 to 60% of itself, and typically moves a centre by 0.1 eV, or by 0.3 for an early metal's d and 0.7 for a metal's p."}, "notes": ["Our DFT code projects the states on free atoms' orbitals, made orthogonal by Löwdin's method, and our own script averages over energy, so counts and shares are approximate.", "A shell's centre is the mean energy of the middle 80% of its filled states, over all its element's atoms, and its marks are the means around their 10% and 90% points. Its count includes its share of the bonds, so a formally empty shell has one too.", "What a shell has below the lowest energy that is counted, as in the 2s bands of N, O and F, is left out, so its count can be short.", "Energies are from the valence-band top, and states are counted down to −12 eV. A shell may have gaps between its marks, so its centre is a mean and needn't be a level. Weight in a distant band can pull a mark far out, and the centre too.", "The shares of the highest filled and the lowest empty state are means over any states that are degenerate with them. Those within 0.3 eV can differ, since a flatter band nearby can outweigh that state.", "The rest of the states lies in shells that aren't named, such as most elements' outer s, or in no orbital, as between the atoms. Most metals' empty p shells aren't projected on, so their neighbours' counts and shares take in part of that weight.", "The d shell of Ac is wide enough to take in part of the neighbours' states, so its weight in the filled states can be too high.", "The f shell of Ac is empty in the free atom, so its count is mixed in from other states, and its weight in the filled states depends much on the projection.", "These states are calculated without spin–orbit coupling, which would split W 5d.", "The remaining notes are on the crystal's structure and ground state.", "In a wide-gap oxide of Ti, V, Nb, Ta, Mo or W, the gap in r²SCAN is typically 0 to 15% below the measured edge of absorption, by our tests."], "values": {"filled_shells": {"Ac 6d": {"electrons_per_atom": 1.0, "centre_eV": -2.8, "lower_mark_eV": -4.1, "upper_mark_eV": -0.8}, "Ac 5f": {"electrons_per_atom": 0.4, "centre_eV": -2.09, "lower_mark_eV": -3.8, "upper_mark_eV": -0.5}, "W 5d": {"electrons_per_atom": 3.2, "centre_eV": -3.46, "lower_mark_eV": -4.1, "upper_mark_eV": -2.6}, "O 2p": {"electrons_per_atom": 4.8, "centre_eV": -1.86, "lower_mark_eV": -3.8, "upper_mark_eV": -0.3}}, "shares_within_0.3_eV_of_the_valence_band_top_percent": {"O 2p": 96, "the rest": 2}, "shares_within_0.3_eV_of_the_conduction_band_bottom_percent": {"W 5d": 59, "O 2p": 26, "Ac 6d": 7, "Ac 5f": 1, "the rest": 6}, "shares_of_the_highest_filled_state_percent": {"O 2p": 98, "the rest": 2}, "shares_of_the_lowest_empty_state_percent": {"W 5d": 59, "O 2p": 18, "Ac 6d": 16, "Ac 5f": 1, "the rest": 7}}, "structure": {"cell": {"a": 5.454, "c": 11.811}, "sites": [["Na", "2a", 0, 0, 0], ["Ac", "2c", 0, 0.5, 0.25], ["W", "2b", 0, 0, 0.5], ["W", "2d", 0, 0.5, 0.75], ["O", "8g", 0.1426, 0.2299, 0.4151], ["O", "8g", 0.1406, 0.7362, 0.8324]], "relaxed_in": "r²SCAN", "starting_structure": "a calculated one from the Alexandria database"}, "ground_state": {"method": "r²SCAN", "program": "our DFT code", "energy_above_hull_meV_per_atom": 0, "magnetic_order": "none"}, "run_times": {"this_property": ["Our DFT code, r²SCAN single point with density of states (12 atoms, 5×5×5 k-mesh, 11×11×11 k-mesh for the density of states): 16 s on 16 vCPUs (AMD EPYC)."]}}